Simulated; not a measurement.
{"material": "amorphous SiO₂/largely crystalline HfO₂ with an oxide layer of 75% Sr and 25% Zr", "family": "dipole layers between amorphous silica and largely crystalline hafnia", "design": {"dopant": "Sr", "codopant": "Zr", "share": 25}, "added_cations_1e14_per_cm2": {"Sr": 5.44, "Zr": 1.81}, "method": "Learned potentials made this structure. NEP89 quenched the two films, and PET-MAD relaxed them, and then, with every mass set to 25 u, melted the middle of the stack at 5000 K, held it at 3200 K for 4.5 ps, cooled it to 1400 K in 9 ps and then to 100 K, and relaxed it. r²SCAN at 500 eV (PAW, Γ point, dipole correction) then relaxed it for up to 12 steps, towards 0.12 eV/Å. Atoms tagged 0 stayed where the potentials put them, and those tagged 2 moved as one body. The undoped stacks' and crystalline oxides' values were calculated beforehand in the DFT code, with the same PAW files. A threshold shift is the vacuum step of a blank, which is the same stack with a layer of HfO₂, less this stack's.", "check_against_measurements": "This method missed its check: for six elements, differences between mean shifts were 0.32 V off, where 0.25 was allowed and predicting no change gives 0.44. That supports a large change's direction, and not its size. The other quantities are unchecked. Measured with Sr alone, in other stacks: the most negative of five caps of unknown dose (Kirsch et al., Applied Physics Letters, 2008), whose shifts were 0.25 to 0.6 V in size (Sivasubramani et al., VLSI Symposium 2007). No measured shift was compared for Zr.", "limits": "There is no silicon channel, gate metal or fixed charge, and the layer was put at the interface by hand. The potentials have no explicit long-range electrostatics. PET-MAD's energies favour large dipoles more than r²SCAN's do, so it probably exaggerates differences between layers. The slab's free faces can set its gap. The melt's height is fixed by an assumed volume for each oxide, which the added thickness mostly repeats.", "note": "This is one small glass. Its step scatters from glass to glass by 0.6 to 1.2 V, depending on the layer, so only the mean of many is a prediction. A state's shares are as the DFT code divides it among the atoms, and another division would give other shares.", "zero_of_the_shifts": "The blank only adds HfO₂ to HfO₂, which should shift nothing, yet its vacuum step lies 0.26 ± 0.05 V from that of the stack with no layer, for an unknown cause. So the zero of these shifts is unsure by about that much, and those from the blank were mostly more negative than the measured ones.", "threshold_shift_of_all_cells_V": {"mean": -1.057, "standard_error": 0.075, "cells": 128, "mean_from_the_stack_with_no_layer": -0.793}, "r2SCAN": {"vacuum_step_hafnia_less_silica_eV": -1.282, "slab_gap_eV": 3.695, "highest_filled_state_shares": {"O": 0.9, "Si": 0.0, "Hf": 0.0, "Sr": 0.09, "Zr": 0.0}, "lowest_empty_state_shares": {"O": 0.39, "Si": 0.0, "Hf": 0.6, "Sr": 0.0, "Zr": 0.0}, "threshold_shift_V": 0.255, "largest_force_left_eV_per_angstrom": 0.116, "dopants": {"Sr": {"effective_coordination_number": 5.28, "oxygen_bond_angstrom": 2.527, "share_of_its_oxygens_on_Si": 0.58, "share_of_its_oxygens_on_Hf": 0.46}, "Zr": {"effective_coordination_number": 4.41, "oxygen_bond_angstrom": 2.015, "share_of_its_oxygens_on_Si": 0.3, "share_of_its_oxygens_on_Hf": 0.7}}, "Si_O_Si_bridges": 42, "oxygens_on_one_Si": 13, "O_O_bonds": 0}, "structure_from_the_learned_potentials": {"cell_angstrom": [10.5, 10.5, 29.0], "elements": "O Si O Si O O O O O O Si O Si O O O O Si O Si O O O Si O O Si O O O O Si Si Si O O Si O Si O O O O O O O Si Si Si O Si O Si Si O Si O O O O Si O Si Si O O O O O O Si O O Hf O O O O O O O Hf O O Hf O O Hf Hf Hf Hf O O O O O Hf O O O O O Hf O Hf Hf Hf O Hf O Hf Hf O O O Hf O Hf Hf O O O O Hf O O O O O O Hf O O Hf O O Hf O O Hf Hf O O O O Sr O O Sr Sr Zr O O O Sr Zr O O Sr O Sr O", "tags": "100011000101101101011011100110011111000111001110001001111000010000000100112112122211122211122211212112212121122112112112212212222112221121122211111111111111111111", "positions_angstrom": [[0.337, 5.159, 12.843], [8.499, 0.38, 6.417], [6.005, 5.307, 8.01], [9.253, 5.872, 6.952], [6.552, 3.208, 12.739], [6.554, 3.688, 10.22], [2.183, 1.842, 8.198], [8.112, 10.235, 7.861], [0.698, 2.908, 6.278], [6.328, 1.128, 9.631], [9.8, 2.844, 7.125], [1.93, 8.243, 14.315], [1.039, 1.597, 9.333], [5.594, 0.103, 7.391], [2.392, 5.152, 11.134], [8.082, 5.544, 13.195], [1.512, 9.627, 7.867], [6.326, 0.149, 10.961], [10.091, 1.973, 8.461], [9.406, 7.017, 9.836], [4.121, 4.125, 9.385], [7.318, 10.379, 5.405], [7.576, 0.791, 11.932], [3.037, 3.783, 10.549], [4.456, 2.578, 16.926], [7.854, 5.862, 6.12], [1.434, 7.113, 6.103], [6.536, 1.208, 14.177], [2.513, 8.579, 9.875], [1.994, 0.681, 5.838], [9.397, 4.352, 7.491], [1.094, 9.038, 10.772], [7.514, 1.966, 13.118], [0.939, 5.881, 11.533], [6.455, 7.615, 12.81], [5.047, 10.38, 11.874], [5.011, 2.874, 6.202], [5.503, 6.865, 5.902], [4.252, 7.87, 5.91], [6.633, 9.351, 9.898], [1.373, 9.763, 12.289], [0.924, 0.208, 10.116], [9.069, 6.907, 8.216], [4.816, 9.271, 5.194], [10.155, 8.446, 10.157], [4.164, 3.28, 11.714], [5.709, 3.907, 11.606], [2.5, 8.381, 8.258], [2.096, 2.129, 6.594], [8.59, 2.023, 6.395], [0.777, 9.297, 13.809], [5.71, 4.23, 5.621], [5.738, 3.947, 8.886], [7.222, 6.398, 12.109], [8.054, 6.776, 10.752], [3.258, 1.487, 16.577], [10.423, 5.807, 10.256], [1.685, 7.072, 7.723], [0.053, 6.23, 5.984], [9.991, 10.393, 6.111], [1.025, 9.971, 6.337], [1.814, 2.692, 10.432], [6.66, 10.376, 8.573], [6.28, 5.552, 6.409], [3.852, 8.416, 7.377], [5.303, 1.534, 5.32], [3.381, 3.003, 6.168], [5.571, 2.79, 7.747], [1.128, 8.597, 5.508], [8.886, 2.625, 13.709], [5.718, 0.02, 5.768], [2.946, 6.941, 5.417], [6.861, 3.307, 16.694], [9.587, 4.582, 14.336], [6.478, 9.273, 21.986], [3.9, 6.456, 14.885], [9.973, 8.096, 18.482], [6.475, 4.026, 21.987], [1.11, 2.539, 18.951], [8.228, 3.7, 23.798], [8.228, 8.951, 23.799], [4.726, 5.14, 22.281], [10.364, 0.305, 17.75], [1.212, 0.095, 20.086], [9.962, 1.457, 19.555], [9.976, 9.274, 21.982], [1.234, 1.258, 23.746], [8.226, 10.389, 22.273], [1.158, 4.008, 17.36], [2.844, 1.444, 19.697], [8.351, 4.412, 17.614], [9.98, 1.299, 21.792], [4.728, 1.258, 23.745], [2.974, 4.027, 21.988], [0.913, 5.155, 15.521], [8.872, 2.834, 18.779], [4.728, 10.388, 22.274], [4.522, 0.149, 20.154], [1.225, 3.698, 23.806], [1.38, 7.426, 11.713], [6.801, 8.639, 19.242], [6.477, 6.55, 21.796], [2.976, 7.804, 23.377], [1.236, 5.242, 20.209], [2.976, 2.551, 23.373], [5.249, 3.738, 18.489], [9.977, 2.553, 23.374], [10.195, 5.217, 18.09], [10.2, 1.245, 15.942], [1.222, 8.951, 23.8], [1.227, 5.138, 22.28], [10.202, 6.487, 19.681], [4.069, 0.668, 15.431], [2.979, 1.304, 21.785], [8.377, 0.206, 20.113], [2.997, 6.248, 19.573], [4.722, 3.698, 23.801], [6.319, 6.793, 19.637], [1.141, 9.176, 18.459], [9.98, 4.023, 21.987], [8.22, 1.261, 23.743], [1.594, 7.728, 19.758], [1.233, 6.51, 23.749], [1.225, 10.39, 22.272], [8.273, 5.796, 19.979], [2.981, 6.554, 21.793], [2.975, 9.278, 21.991], [9.976, 6.55, 21.796], [8.228, 6.51, 23.751], [9.922, 3.215, 16.243], [6.428, 0.402, 19.606], [6.475, 1.3, 21.787], [4.728, 8.947, 23.799], [6.478, 7.802, 23.378], [6.25, 2.369, 19.291], [8.542, 5.39, 15.839], [9.977, 7.806, 23.375], [4.818, 5.235, 20.129], [4.452, 7.442, 18.955], [6.475, 2.552, 23.371], [8.229, 5.14, 22.278], [4.727, 6.507, 23.755], [2.165, 8.266, 17.052], [2.926, 0.475, 17.852], [6.55, 8.331, 15.82], [3.286, 0.98, 13.025], [2.591, 5.44, 17.664], [1.89, 2.309, 16.245], [7.553, 9.372, 13.9], [4.605, 8.938, 17.048], [6.299, 1.522, 16.131], [6.223, 0.219, 17.623], [9.8, 8.767, 13.953], [6.522, 5.439, 18.053], [3.872, 7.457, 12.473], [2.187, 6.739, 15.681], [8.34, 0.68, 15.912], [0.899, 0.253, 14.632], [8.193, 9.101, 17.296], [3.551, 3.181, 19.313], [6.329, 6.13, 15.166], [5.765, 5.513, 11.811]]}, "structure_after_r2SCAN": {"cell_angstrom": [10.5, 10.5, 29.0], "elements": "O Si O Si O O O O O O Si O Si O O O O Si O Si O O O Si O O Si O O O O Si Si Si O O Si O Si O O O O O O O Si Si Si O Si O Si Si O Si O O O O Si O Si Si O O O O O O Si O O Hf O O O O O O O Hf O O Hf O O Hf Hf Hf Hf O O O O O Hf O O O O O Hf O Hf Hf Hf O Hf O Hf Hf O O O Hf O Hf Hf O O O O Hf O O O O O O Hf O O Hf O O Hf O O Hf Hf O O O O Sr O O Sr Sr Zr O O O Sr Zr O O Sr O Sr O", "tags": "100011000101101101011011100110011111000111001110001001111000010000000100112112122211122211122211212112212121122112112112212212222112221121122211111111111111111111", "positions_angstrom": [[0.503, 5.181, 12.739], [8.499, 0.38, 6.417], [6.005, 5.307, 8.01], [9.253, 5.872, 6.952], [6.52, 3.105, 12.737], [6.557, 3.691, 10.218], [2.183, 1.842, 8.198], [8.112, 10.235, 7.861], [0.698, 2.908, 6.278], [6.294, 1.119, 9.624], [9.8, 2.844, 7.125], [2.325, 8.342, 14.113], [1.043, 1.615, 9.333], [5.594, 0.103, 7.391], [2.485, 5.219, 11.017], [8.234, 5.526, 13.143], [1.512, 9.627, 7.867], [6.363, 0.132, 10.94], [10.091, 1.973, 8.461], [9.469, 7.008, 9.8], [4.127, 4.112, 9.335], [7.318, 10.379, 5.405], [7.656, 0.795, 11.818], [3.063, 3.802, 10.513], [4.974, 2.526, 16.584], [7.854, 5.862, 6.12], [1.434, 7.113, 6.103], [6.904, 1.12, 14.161], [2.552, 8.618, 9.86], [1.994, 0.681, 5.838], [9.397, 4.352, 7.491], [1.109, 9.04, 10.746], [7.658, 1.979, 13.007], [1.058, 5.932, 11.436], [6.674, 7.664, 12.683], [5.111, 10.325, 11.878], [5.011, 2.874, 6.202], [5.503, 6.865, 5.902], [4.252, 7.87, 5.91], [6.657, 9.337, 9.879], [1.285, 9.792, 12.237], [0.941, 0.22, 10.088], [9.069, 6.907, 8.216], [4.816, 9.271, 5.194], [10.159, 8.459, 10.14], [4.18, 3.319, 11.691], [5.741, 3.906, 11.621], [2.5, 8.381, 8.258], [2.096, 2.129, 6.594], [8.59, 2.023, 6.395], [1.051, 9.317, 13.818], [5.71, 4.23, 5.621], [5.738, 3.947, 8.886], [7.35, 6.358, 12.067], [8.134, 6.692, 10.683], [3.714, 1.478, 16.312], [10.535, 5.832, 10.169], [1.685, 7.072, 7.723], [0.053, 6.23, 5.984], [9.991, 10.393, 6.111], [1.025, 9.971, 6.337], [1.824, 2.722, 10.421], [6.66, 10.376, 8.573], [6.28, 5.552, 6.409], [3.852, 8.416, 7.377], [5.303, 1.534, 5.32], [3.381, 3.003, 6.168], [5.571, 2.79, 7.747], [1.128, 8.597, 5.508], [9.01, 2.723, 13.494], [5.718, 0.02, 5.768], [2.946, 6.941, 5.417], [7.346, 3.487, 16.512], [9.855, 4.589, 14.254], [6.971, 9.335, 21.733], [4.302, 6.631, 14.761], [10.455, 8.162, 18.289], [6.968, 4.088, 21.734], [1.558, 2.579, 18.736], [8.721, 3.762, 23.545], [8.721, 9.013, 23.546], [5.219, 5.202, 22.028], [10.838, 0.337, 17.61], [1.717, 0.17, 19.874], [10.422, 1.522, 19.358], [10.469, 9.336, 21.729], [1.727, 1.32, 23.492], [8.719, 10.451, 22.019], [1.668, 4.079, 17.139], [3.326, 1.521, 19.442], [8.813, 4.564, 17.551], [10.473, 1.361, 21.538], [5.221, 1.32, 23.492], [3.467, 4.089, 21.735], [1.372, 5.173, 15.327], [9.328, 2.89, 18.573], [5.221, 10.45, 22.02], [5.001, 0.188, 19.922], [1.718, 3.76, 23.553], [1.42, 7.481, 11.66], [7.348, 8.672, 19.007], [6.97, 6.612, 21.543], [3.469, 7.866, 23.124], [1.748, 5.293, 19.959], [3.469, 2.613, 23.12], [5.708, 3.757, 18.164], [10.47, 2.615, 23.12], [10.714, 5.278, 17.871], [10.728, 1.321, 15.864], [1.715, 9.013, 23.547], [1.72, 5.2, 22.027], [10.718, 6.552, 19.441], [4.226, 0.539, 15.132], [3.472, 1.366, 21.532], [8.842, 0.271, 19.886], [3.495, 6.314, 19.325], [5.216, 3.76, 23.548], [6.758, 6.861, 19.382], [1.618, 9.24, 18.281], [10.473, 4.085, 21.734], [8.713, 1.323, 23.49], [2.079, 7.779, 19.553], [1.726, 6.572, 23.496], [1.718, 10.452, 22.019], [8.762, 5.794, 19.618], [3.474, 6.616, 21.54], [3.468, 9.34, 21.738], [10.469, 6.612, 21.543], [8.722, 6.572, 23.498], [10.364, 3.281, 16.002], [6.897, 0.312, 19.328], [6.968, 1.362, 21.534], [5.221, 9.009, 23.546], [6.971, 7.864, 23.124], [6.662, 2.316, 18.904], [8.998, 5.546, 15.758], [10.47, 7.868, 23.122], [5.28, 5.279, 19.879], [4.932, 7.533, 18.7], [6.968, 2.614, 23.118], [8.722, 5.202, 22.025], [5.22, 6.569, 23.502], [2.57, 8.339, 16.842], [3.409, 0.529, 17.647], [6.988, 8.305, 15.573], [3.308, 1.031, 12.943], [3.068, 5.536, 17.414], [2.349, 2.357, 16.055], [7.953, 9.341, 13.685], [4.992, 8.982, 16.616], [6.982, 1.601, 16.076], [6.665, 0.135, 17.36], [10.167, 8.756, 14.358], [6.916, 5.535, 17.817], [4.193, 7.728, 12.358], [2.565, 6.803, 15.499], [8.866, 0.766, 15.815], [1.278, 0.334, 14.484], [8.724, 9.019, 16.927], [3.96, 3.263, 18.904], [6.667, 6.07, 15.11], [5.872, 5.501, 11.853]]}, "run_times": ["melt and quench of 2 cells with the learned potential PET-MAD, 64 runs (162 atoms): 3,407 to 6,170 s each on 4 vCPUs (AMD EPYC).", "r²SCAN relaxation, 128 runs (162 atoms): 111 to 1,262 s each on 16 vCPUs (AMD EPYC, Intel Xeon).", "HSE06 single point, 4 runs (162 atoms): 439 to 702 s each on 16 vCPUs (AMD EPYC)."]}